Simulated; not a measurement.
{"material": "amorphous In₇₀Hf₃₀ oxide", "family": "amorphous oxide semiconductors", "design": {"base": "In", "second": "Hf", "second_percent": 30, "third": null, "third_percent": 0, "fourth": null, "fourth_percent": 0}, "nominal_atomic_percent": {"Hf": 11.32, "In": 26.42, "O": 62.26}, "method": "The learned potential PET-MAD-S 1.6 cooled 6 melts of about 98 atoms (starting temperature 4300 to 4500 K) at 94 to 300 K/ps, with its pressure corrected to DFT's, to 45% of their starting temperature, and then to 300 K in a few ps. r²SCAN+rVV10 then relaxed each glass's atoms and volume at 0 K. Springs kept the hot anions from pairing. So fast a quench leaves more disorder than a real glass has, and the composition may really crystallise or unmix. VASP then calculated the cells in r²SCAN+rVV10 at one k-point, without spin. A cell counts as relaxed if no force is over 0.15 eV/Å. A learned potential proposes how the ions follow a strain or a field, and directions in which it slides are pinned. That can leave one cell's modulus a fifth too high. The moduli are Voigt's averages, an upper bound. Neighbours are counted within 1.32 times the cation's usual distance to its three nearest anions, and their means are over the cations. The mean bond length averages each kind of bond's median. The formation energy is from the elements' crystals and molecules, whose runs had their own cutoff and k-meshes, with no correction. The electrons' responses are plain r²SCAN's. ε∞ is from our DFT code, by perturbation theory on a 3×3×3 mesh, with the cells as VASP had relaxed them. The ions' part of κ is VASP's, with Born charges from a finite field at one k-point. The spectrum is VASP's, of independent electrons on a 3×3×3 mesh, with the empty bands raised by HSE06's shift. Tauc's line is fitted where α is 30,000 to 200,000 per cm, and no gap is given where it ends well below the cells' lowest transitions. The index is at 633 nm, from our DFT code's ε∞, with that spectrum's dispersion.", "check_against_measurements": {"summary": "Against measurements on dense films and bulk glasses of oxides and oxynitrides, this method's mean error, and its root-mean-square error in a change, were: density 1% low and 5% (45 cases); Young's modulus 18% low and 21% (29 cases); index 1% high and 3% (34 cases); dielectric constant κ 3% low and 37% (76 cases); Tauc gap 13% low and 23% (31 cases, and 1 with no value). Over amorphous materials of all sorts, they were 1% high and 2% for 50 bond lengths, and 1% high and 13% for 53 coordination numbers. No formation energy or thermal conductivity was compared. Those cases had ε∞ from VASP's finite field at one k-point, so the index and κ with our DFT code's ε∞ haven't been compared with measurements.", "properties": {"density": {"bar": "met", "least_change_taken_as_resolved": "12%"}, "Young's modulus": {"bar": "missed, with an error in a change of 21% (23% among films), against a bar of 11% and 64% for predicting no change", "least_change_taken_as_resolved": "26%"}, "refractive index": {"bar": "missed, with an error in a change of 4.1% among films, against a bar of 3.5% and 19% for predicting no change", "least_change_taken_as_resolved": "7%"}, "dielectric constant κ": {"bar": "missed, with an error in a change of 37% (45% among films), against a bar of 15% and 90% for predicting no change", "least_change_taken_as_resolved": "57%"}, "mean bond length": {"bar": "missed, with an error in a change of 2.7% among films, against a bar of 2% and 22% for predicting no change", "least_change_taken_as_resolved": "4%"}, "mean coordination number": {"bar": "missed, with an error in a change of 13% (15% among films), against a bar of 10% and 69% for predicting no change", "least_change_taken_as_resolved": "17%"}}}, "density_g_per_cm3": {"mean": 7.61, "standard_error": 0.082, "cells": 6}, "youngs_modulus_gpa": {"mean": 110.347, "standard_error": 5.432, "cells": 6}, "refractive_index": {"mean": 2.121, "standard_error": 0.013, "cells": 4}, "static_dielectric_constant": {"mean": 17.699, "standard_error": 0.826, "cells": 4}, "mean_coordination": {"mean": 5.749, "standard_error": 0.074, "cells": 6}, "mean_bond_length_angstrom": {"mean": 2.134, "standard_error": 0.004, "cells": 6}, "formation_energy_ev_per_atom": {"mean": -2.412, "standard_error": 0.011, "cells": 6}, "reuss_lower_bound_on_youngs_modulus_gpa": 96.145, "neighbours": {"Hf": {"O": {"number": 6.179, "median_distance_angstrom": 2.095}}, "In": {"O": {"number": 5.564, "median_distance_angstrom": 2.153}}, "O": {"Hf": {"number": 1.125, "median_distance_angstrom": 2.095}, "In": {"number": 2.359, "median_distance_angstrom": 2.153}}}, "notes_on_the_results": {"remarks": ["1 of the 6 melts showed Bragg peaks at first, and ended amorphous only when cooled again, faster.", "HSE06's highest filled and lowest empty levels at Γ, which may be a defect's, lie 3.06, 2.72, 2.91, 3.12 eV apart in the cells. It puts the six levels on each side of the gap 1.08 eV further apart, on average, than r²SCAN does.", "No Tauc gap is given, since the fitted line ends below the cells' lowest transitions.", "The cells' own indices are 2.146, 2.086, 2.134, 2.118, and those cells' mean density is 7.576 g/cm³."]}, "run_times": ["r²SCAN response to a field in our DFT code, 4 runs (98 atoms): 32 to 38 s each on one H100."]}